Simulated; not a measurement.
{"material": "Pm-3m SrHg(111) on P6₃/mmc Pt₂B(0001)", "family": "joints between two conductors", "design": {"substrate": "Pt2B", "film": "SrHg", "fit": 1}, "method": "One abrupt interface between two stoichiometric slabs in vacuum, at 0 K, with the film strained to the substrate. Indices are on the axes of each space group's standard setting. Each crystal was relaxed beforehand in r²SCAN+rVV10 in VASP. The learned potential PET-MAD ranked its faces and endings, and with D3 chose the arrangement, and but for magnetic metals and some other magnets set the film's thinning and inner displacements and each slab's far face, which DFT holds as they are. r²SCAN+rVV10 in our DFT code (PAW, 480 eV, dipole correction) relaxed up to 6 Å on each side of the interface, and the same atoms of each slab alone, for up to three pairs of endings. The values are those of the pair with the highest work of separation less the cost of its two cuts, which is the potential's less what the bare slabs gain in DFT.", "check_against_measurements": {"summary": "The works were compared with published values for 30 pairs. The 6 pairs of solid elements, whose values rest on estimated surface energies, were 0.27 J/m² off (root mean square), but the 24 of a metal on a carbide, nitride or boride, mostly measured as liquid drops and then raised by 28% (the median by which the solid metals' calculated surface energies exceed their liquids' measured surface tensions), were 1.3 J/m² too high on average, and their differences hardly beat predicting none (1.15 against 1.26 J/m²). The work functions of 41 faces, nearly all of elements, were 0.31 eV off, and 0.11 eV too low on average. Works between other compounds, and the distance, are unchecked. About a fifth of the library was added after this comparison: most of its magnets, ordered alloys and semimetals, every crystal of over 24 atoms, and those with Pr, Nd or a noble gas.", "properties": {"work of separation": {"bar": "missed, with an error in a change of 1.18 J/m², against a bar of 0.45 and 1.44 for predicting no change", "least_change_taken_as_resolved": "1.45 J/m²"}, "contact potential": {"bar": "missed, with an error in a change of 0.41 eV, against a bar of 0.30 and 0.82 for predicting no change", "least_change_taken_as_resolved": "0.45 eV"}}}, "warnings": ["Nothing tests how far the two crystals would react in time, or whether this interface could be grown. Other faces, endings or oxygen contents can give very different values."], "substrate": {"formula": "Pt2B", "space_group": "P6_3/mmc", "lattice_lengths_A": [2.923, 2.923, 10.326], "face": "(0001)", "cells_in_the_ending": 1, "outer_planes_before_relaxing": "Pt, B at 1.4 Å, Pt at 2.8 Å", "on_the_relaxed_bare_face": "each element's outermost atom lies at a depth of 0.0 Å for Pt and 1.4 Å for B", "bare_work_function_eV": 5.44}, "film": {"formula": "SrHg", "space_group": "Pm-3m", "lattice_lengths_A": [3.949, 3.949, 3.949], "face": "(111)", "cells_in_the_ending": 1, "outer_planes_before_relaxing": "Hg, Sr at 1.1 Å, Hg at 2.3 Å", "on_the_relaxed_bare_face": "each element's outermost atom lies at a depth of 0.0 Å for Hg and 0.7 Å for Sr", "note": "The lattice lengths are the unstrained crystal's, and the bare levels the strained film's.", "bare_work_function_eV": 3.0}, "fit": "1 cell of SrHg(111) on 4 of Pt₂B(0001), with [01-1] along [11-20], in 29.6 Å² and 48 atoms; the film is strained by +4.7% and +4.7% in the plane and −2.2% along its normal", "values": {"work_of_separation_J_per_m2": 2.45, "shortest_distance_across_A": 2.82, "contact_potential_eV": -2.44}, "standard_errors": {}, "definitions": {"work_of_separation_J_per_m2": "The energy to part the interface into two relaxed slabs, with the film still strained.", "shortest_distance_across_A": "The shortest distance between an atom of the substrate and one of the film.", "contact_potential_eV": "The film's work function less the substrate's, on the bare faces that join."}, "search": ["the learned potential PET-MAD, with D3's dispersion, relaxed 32 placings of 2 pairs of endings, and has a work of separation of 2.31 J/m² for this one", "Pt₂B ends, before relaxing and in one cell of its face, in Pt, B at 1.4 Å, Pt at 2.8 Å", "SrHg ends, before relaxing and in one cell of its face, in Hg, Sr at 1.1 Å, Hg at 2.3 Å"], "other_endings": ["in the same DFT with SrHg ending in Sr, Hg at 1.1 Å, Sr at 2.3 Å, which ranks 0.12 J/m² behind: contact potential −2.84 eV and work of separation 2.34 J/m², with a bare work function of 2.61 eV for SrHg and Hg–Pt nearest across (its joined cell's furthest atom, of Sr, moved 0.64 Å)"], "bonding": "shortest distance across 2.82 Å (Hg–Pt, the film's atom first); contacts within 1.17 times their covalent radii and 0.7 Å of both atoms' shortest: Hg–Pt 13.5 per nm² at 2.82–2.83 Å, Sr–Pt 10.1 per nm² at 3.21–3.22 Å", "structure": {"cell_A": [[5.847, 0.0, 0.0], [-2.923, 5.063, 0.0], [0.0, 0.0, 40.32]], "symbols": "Pt B Pt Pt B Pt Pt B Pt Pt B Pt Pt B Pt Pt B Pt Pt B Pt Pt B Pt Pt B Pt Pt B Pt Pt B Pt Pt B Pt Sr Hg Sr Hg Sr Hg Sr Hg Sr Hg Sr Hg", "substrate_atoms": 36, "positions_from_the_learned_potential_A": [[0.0, 1.68, 6.64], [1.47, 0.84, 7.98], [0.0, 1.69, 9.43], [1.46, 0.84, 11.81], [-0.0, 1.69, 13.19], [1.46, 0.84, 14.58], [0.01, 1.68, 16.94], [1.52, 0.87, 18.39], [0.01, 1.7, 19.7], [-1.46, 4.21, 6.64], [0.0, 3.37, 7.98], [-1.46, 4.22, 9.43], [-0.0, 3.38, 11.81], [-1.46, 4.22, 13.19], [-0.0, 3.38, 14.58], [-1.46, 4.23, 16.93], [0.01, 3.38, 18.3], [-1.45, 4.22, 19.7], [2.93, 1.68, 6.64], [4.39, 0.84, 7.98], [2.93, 1.69, 9.43], [4.38, 0.84, 11.81], [2.92, 1.69, 13.19], [4.38, 0.84, 14.58], [2.93, 1.69, 16.99], [4.35, 0.87, 18.39], [2.93, 1.69, 19.89], [1.46, 4.21, 6.64], [2.93, 3.37, 7.98], [1.47, 4.22, 9.43], [2.92, 3.38, 11.81], [1.46, 4.22, 13.19], [2.92, 3.38, 14.58], [1.48, 4.23, 16.93], [2.93, 3.33, 18.38], [1.46, 4.22, 19.7], [2.93, 1.71, 33.68], [0.01, 3.39, 32.69], [0.01, 0.02, 31.5], [2.93, 1.7, 30.41], [0.01, 3.39, 29.32], [0.01, 0.01, 28.19], [2.93, 1.7, 27.08], [-0.0, 3.39, 25.94], [0.0, 0.01, 25.03], [2.92, 1.7, 22.9], [0.01, 3.39, 22.41], [0.0, 0.01, 21.98]], "relaxed_positions_A": [[0.0, 1.68, 6.64], [1.47, 0.84, 7.98], [0.0, 1.69, 9.43], [1.46, 0.84, 11.81], [0.0, 1.69, 13.19], [1.46, 0.84, 14.58], [0.02, 1.67, 16.94], [1.5, 0.85, 18.36], [0.02, 1.68, 19.7], [-1.46, 4.21, 6.64], [0.0, 3.37, 7.98], [-1.46, 4.22, 9.43], [0.0, 3.38, 11.81], [-1.46, 4.22, 13.19], [0.0, 3.38, 14.58], [-1.45, 4.22, 16.95], [0.02, 3.37, 18.31], [-1.44, 4.21, 19.7], [2.93, 1.68, 6.64], [4.39, 0.84, 7.98], [2.93, 1.69, 9.43], [4.38, 0.84, 11.81], [2.92, 1.69, 13.19], [4.38, 0.84, 14.58], [2.95, 1.68, 17.0], [4.38, 0.85, 18.37], [2.94, 1.68, 19.84], [1.46, 4.21, 6.64], [2.93, 3.37, 7.98], [1.47, 4.22, 9.43], [2.92, 3.38, 11.81], [1.46, 4.22, 13.19], [2.92, 3.38, 14.58], [1.49, 4.22, 16.94], [2.94, 3.35, 18.36], [1.48, 4.21, 19.7], [2.96, 1.69, 33.73], [0.03, 3.37, 32.75], [0.03, 0.0, 31.56], [2.95, 1.68, 30.47], [0.03, 3.37, 29.38], [0.03, -0.0, 28.25], [2.95, 1.68, 27.13], [-0.02, 3.4, 26.05], [0.0, 0.01, 25.04], [2.94, 1.69, 22.67], [0.02, 3.38, 22.44], [0.02, -0.0, 21.96]], "largest_force_eV_per_A": 0.018}, "run_times": ["structure search with the learned potential PET-MAD and D3 (48 atoms): 130 s on 16 vCPUs (AMD EPYC).", "r²SCAN+rVV10 relaxation of a slab in our DFT code, 5 runs (12 to 48 atoms): 40 to 232 s each on 16 vCPUs (Intel Xeon).", "r²SCAN+rVV10 single point of a slab in our DFT code, 5 runs (12 to 48 atoms): 15 to 90 s each on 16 vCPUs (Intel Xeon)."]}